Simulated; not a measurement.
{"material": "amorphous SiO₂/largely crystalline HfO₂ with an oxide layer of 75% Ra and 25% Dy", "family": "dipole layers between amorphous silica and largely crystalline hafnia", "design": {"dopant": "Ra", "codopant": "Dy", "share": 25}, "added_cations_1e14_per_cm2": {"Dy": 1.81, "Ra": 5.44}, "method": "Learned potentials made this structure. NEP89 quenched the two films, and PET-MAD relaxed them, and then, with every mass set to 25 u, melted the middle of the stack at 5000 K, held it at 3200 K for 4.5 ps, cooled it to 1400 K in 9 ps and then to 100 K, and relaxed it. r²SCAN in our DFT code at 500 eV (PAW, Γ point, dipole correction) then relaxed it for up to 12 steps, towards 0.12 eV/Å. Atoms tagged 0 stayed where the potentials put them, and those tagged 2 moved as one body. The undoped stacks' and crystalline oxides' values were calculated beforehand in our DFT code, with the same PAW files. A threshold shift is the vacuum step of a blank, which is the same stack with a layer of HfO₂, less this stack's. The learned potential is poor for open 4f shells, so it melted Y in place of Dy, and only the DFT relaxation tells the two apart. There Dy is trivalent, with its 4f electrons held in the core, so their levels are left out of the gap.", "check_against_measurements": "This method missed its check: for six elements, differences between mean shifts were 0.32 V off, where 0.25 was allowed and predicting no change gives 0.44. That supports a large change's direction, and not its size. The other quantities are unchecked. Measured with Dy alone, in other stacks: about −0.25 V from a 1 nm cap, of which an unknown share reached the interface (Van Elshocht et al., Journal of Vacuum Science and Technology B 27, 209, 2009). No measured shift was compared for Ra.", "limits": "There is no silicon channel, gate metal or fixed charge, and the layer was put at the interface by hand. The potentials have no explicit long-range electrostatics. PET-MAD's energies favour large dipoles more than r²SCAN's do, so it probably exaggerates differences between layers. The slab's free faces can set its gap. The melt's height is fixed by an assumed volume for each oxide, which the added thickness mostly repeats.", "note": "This is one small glass. Its step scatters from glass to glass by 0.6 to 1.2 V, depending on the layer, so only the mean of many is a prediction. A state's shares are as our DFT code divides it among the atoms, and another division would give other shares.", "caution": "Some of these results are doubtful; see the notes after them.", "zero_of_the_shifts": "The blank only adds HfO₂ to HfO₂, which should shift nothing, yet its vacuum step lies 0.26 ± 0.05 V from that of the stack with no layer, for an unknown cause. So the zero of these shifts is unsure by about that much, and those from the blank were mostly more negative than the measured ones.", "threshold_shift_of_all_cells_V": {"mean": -1.025, "standard_error": 0.08, "cells": 124, "mean_from_the_stack_with_no_layer": -0.768}, "r2SCAN": {"vacuum_step_hafnia_less_silica_eV": 1.251, "slab_gap_eV": 2.682, "highest_filled_state_shares": {"Si": 0.0, "O": 0.93, "Hf": 0.03, "Ra": 0.03, "Dy": 0.0}, "lowest_empty_state_shares": {"Si": 0.21, "O": 0.68, "Hf": 0.0, "Ra": 0.03, "Dy": 0.08}, "threshold_shift_V": -2.724, "largest_force_left_eV_per_angstrom": 0.104, "dopants": {"Dy": {"effective_coordination_number": 4.41, "oxygen_bond_angstrom": 2.212, "share_of_its_oxygens_on_Si": 0.5, "share_of_its_oxygens_on_Hf": 0.6}, "Ra": {"effective_coordination_number": 5.73, "oxygen_bond_angstrom": 2.753, "share_of_its_oxygens_on_Si": 0.28, "share_of_its_oxygens_on_Hf": 0.83}}, "Si_O_Si_bridges": 44, "oxygens_on_one_Si": 8, "O_O_bonds": 0}, "structure_from_the_learned_potentials": {"cell_angstrom": [10.5, 10.5, 30.0], "elements": "Si Si O O O O O Si O O Si O O O Si O O O Si O O Si Si O O O O Si O O O O Si O Si O Si O Si O O O O O Si O Si Si Si O O Si Si O O O O O O Si O O O O O Si O Si Si O Si O O O O Hf O Hf Hf Hf O O O O O O Hf Hf Hf O O O Hf Hf Hf O O O O O Hf O O O O Hf Hf O O Hf O Hf O O O Hf Hf O O O Hf Hf O O Hf O Hf Hf O Hf O Hf O O O O O O O O O O O O O Ra O Dy O O Ra Ra O O Ra O Dy Ra O Ra O", "tags": "00011101010000001100100100011011000111101101111110000000010110110001011022212212211211211212211211212222111122221212121212111122212211111111222211111111111111111", "positions_angstrom": [[7.484, 8.54, 6.314], [7.099, 0.85, 6.303], [1.597, 6.34, 5.972], [6.06, 0.577, 12.218], [5.854, 2.853, 11.246], [7.914, 9.379, 11.412], [4.735, 9.194, 8.981], [3.664, 8.733, 11.818], [6.748, 2.186, 5.437], [9.84, 0.926, 11.336], [2.865, 2.581, 6.44], [6.34, 3.605, 7.547], [8.898, 7.745, 6.361], [1.711, 3.65, 6.003], [1.023, 4.974, 6.614], [5.766, 0.5, 7.203], [3.12, 7.302, 12.426], [10.382, 6.786, 15.867], [5.43, 6.338, 6.078], [4.28, 2.982, 5.799], [3.644, 3.693, 10.108], [6.027, 9.98, 8.453], [9.657, 0.68, 8.133], [9.117, 5.743, 17.789], [5.428, 6.012, 7.693], [2.886, 7.628, 7.929], [1.308, 4.886, 8.216], [9.11, 7.065, 16.812], [2.223, 6.291, 10.14], [9.919, 5.189, 6.422], [6.532, 0.497, 9.667], [10.315, 5.616, 10.536], [6.574, 5.019, 8.33], [10.076, 2.051, 8.928], [5.82, 3.424, 6.006], [1.706, 1.789, 10.39], [5.664, 1.275, 10.809], [6.83, 4.294, 15.096], [2.838, 5.921, 11.608], [6.456, 7.503, 5.648], [4.139, 1.174, 10.234], [10.401, 3.293, 11.478], [7.07, 8.876, 7.863], [1.698, 5.048, 12.358], [5.041, 4.184, 10.744], [6.218, 4.923, 9.902], [0.089, 4.854, 11.965], [6.556, 9.509, 12.357], [9.389, 9.829, 10.889], [3.097, 2.569, 8.039], [2.08, 8.963, 5.843], [1.762, 10.338, 6.673], [2.645, 7.499, 6.324], [8.332, 1.097, 7.323], [2.472, 10.2, 8.117], [7.482, 9.965, 5.503], [10.321, 6.966, 8.373], [2.794, 8.904, 10.43], [4.007, 6.961, 5.635], [0.812, 6.001, 9.309], [6.839, 9.031, 13.827], [2.395, 1.121, 5.919], [9.444, 10.007, 9.263], [4.386, 5.288, 11.751], [0.201, 0.15, 7.003], [9.241, 6.435, 7.251], [7.943, 5.784, 7.943], [0.088, 2.101, 10.448], [3.154, 8.936, 8.851], [0.043, 9.067, 11.681], [3.096, 2.256, 9.608], [5.884, 4.93, 5.35], [5.641, 4.166, 22.633], [5.643, 7.667, 22.626], [8.168, 0.673, 22.827], [0.776, 7.863, 20.482], [8.165, 7.671, 22.824], [4.384, 0.666, 24.21], [5.808, 0.39, 20.32], [9.634, 4.169, 24.222], [2.914, 7.663, 22.817], [9.502, 0.796, 16.878], [4.564, 0.571, 18.744], [0.394, 0.679, 22.629], [2.518, 5.788, 16.324], [1.576, 5.946, 21.028], [4.386, 4.164, 24.216], [8.33, 8.753, 19.463], [3.04, 9.588, 18.712], [5.674, 2.418, 24.59], [7.662, 6.774, 16.043], [0.39, 4.167, 22.639], [9.634, 7.67, 24.211], [8.246, 1.856, 17.979], [2.615, 4.259, 20.392], [3.235, 2.412, 24.645], [1.826, 9.576, 20.935], [1.926, 4.658, 18.614], [0.426, 9.421, 24.573], [9.604, 2.014, 19.564], [1.802, 9.417, 23.106], [0.392, 7.665, 22.629], [2.918, 0.67, 22.82], [3.235, 9.414, 24.631], [8.89, 3.456, 16.76], [0.5, 0.844, 20.389], [5.92, 4.079, 20.344], [6.742, 1.56, 16.584], [8.484, 5.925, 24.644], [9.638, 0.67, 24.214], [5.645, 0.677, 22.631], [1.798, 2.417, 23.119], [1.937, 7.768, 18.847], [5.674, 9.418, 24.578], [4.226, 3.233, 19.817], [7.05, 5.919, 23.116], [7.251, 4.874, 16.929], [8.166, 4.17, 22.836], [7.114, 3.72, 18.74], [3.236, 5.919, 24.642], [5.515, 7.484, 20.5], [7.053, 9.421, 23.114], [1.663, 2.56, 20.968], [0.702, 0.172, 14.618], [0.965, 0.825, 16.565], [9.909, 9.661, 20.288], [4.383, 7.664, 24.206], [1.798, 5.914, 23.118], [8.487, 9.42, 24.642], [3.56, 6.237, 17.931], [0.424, 5.921, 24.59], [7.05, 2.42, 23.121], [2.619, 10.104, 16.681], [6.642, 2.296, 20.961], [6.929, 9.254, 21.023], [7.342, 0.182, 18.972], [6.848, 5.81, 21.003], [5.236, 5.225, 17.418], [9.466, 7.194, 20.058], [1.436, 2.686, 16.28], [8.486, 2.419, 24.65], [5.674, 5.918, 24.582], [0.426, 2.416, 24.593], [2.914, 4.166, 22.833], [8.979, 8.507, 17.523], [9.451, 4.626, 20.336], [4.265, 5.865, 20.04], [0.597, 4.687, 16.77], [5.297, 8.65, 11.678], [3.165, 9.843, 12.843], [6.292, 9.265, 16.574], [2.011, 8.029, 15.118], [4.123, 8.101, 17.585], [1.498, 0.56, 18.676], [7.307, 6.248, 13.446], [9.617, 5.15, 13.148], [1.206, 0.142, 12.64], [8.179, 2.171, 14.516], [6.662, 7.681, 18.93], [4.265, 2.573, 17.045], [4.446, 9.163, 20.292]]}, "structure_after_r2SCAN": {"cell_angstrom": [10.5, 10.5, 30.0], "elements": "Si Si O O O O O Si O O Si O O O Si O O O Si O O Si Si O O O O Si O O O O Si O Si O Si O Si O O O O O Si O Si Si Si O O Si Si O O O O O O Si O O O O O Si O Si Si O Si O O O O Hf O Hf Hf Hf O O O O O O Hf Hf Hf O O O Hf Hf Hf O O O O O Hf O O O O Hf Hf O O Hf O Hf O O O Hf Hf O O O Hf Hf O O Hf O Hf Hf O Hf O Hf O O O O O O O O O O O O O Ra O Dy O O Ra Ra O O Ra O Dy Ra O Ra O", "tags": "00011101010000001100100100011011000111101101111110000000010110110001011022212212211211211212211211212222111122221212121212111122212211111111222211111111111111111", "positions_angstrom": [[7.484, 8.54, 6.314], [7.099, 0.85, 6.303], [1.597, 6.34, 5.972], [6.049, 0.555, 12.183], [5.84, 2.846, 11.181], [7.863, 9.36, 11.32], [4.735, 9.194, 8.981], [3.639, 8.736, 11.818], [6.748, 2.186, 5.437], [9.81, 0.886, 11.297], [2.865, 2.581, 6.44], [6.34, 3.605, 7.547], [8.898, 7.745, 6.361], [1.711, 3.65, 6.003], [1.023, 4.974, 6.614], [5.766, 0.5, 7.203], [3.089, 7.309, 12.423], [10.293, 6.781, 15.78], [5.43, 6.338, 6.078], [4.28, 2.982, 5.799], [3.608, 3.664, 10.113], [6.027, 9.98, 8.453], [9.657, 0.68, 8.133], [9.057, 5.725, 17.721], [5.428, 6.012, 7.693], [2.886, 7.628, 7.929], [1.308, 4.886, 8.216], [9.032, 7.044, 16.749], [2.208, 6.281, 10.143], [9.919, 5.189, 6.422], [6.544, 0.514, 9.63], [10.293, 5.542, 10.503], [6.574, 5.019, 8.33], [10.076, 2.051, 8.928], [5.82, 3.424, 6.006], [1.714, 1.707, 10.327], [5.668, 1.263, 10.793], [6.74, 4.28, 15.067], [2.806, 5.925, 11.632], [6.456, 7.503, 5.648], [4.155, 1.144, 10.189], [10.509, 3.238, 11.457], [7.07, 8.876, 7.863], [1.656, 5.063, 12.364], [5.005, 4.176, 10.737], [6.178, 4.928, 9.882], [0.066, 4.8, 11.956], [6.531, 9.478, 12.315], [9.354, 9.792, 10.857], [3.097, 2.569, 8.039], [2.08, 8.963, 5.843], [1.762, 10.338, 6.673], [2.645, 7.499, 6.324], [8.332, 1.097, 7.323], [2.472, 10.2, 8.117], [7.482, 9.965, 5.503], [10.321, 6.966, 8.373], [2.778, 8.891, 10.412], [4.007, 6.961, 5.635], [0.803, 5.986, 9.328], [6.824, 9.012, 13.774], [2.395, 1.121, 5.919], [9.438, 9.989, 9.221], [4.348, 5.269, 11.743], [0.201, 0.15, 7.003], [9.241, 6.435, 7.251], [7.943, 5.784, 7.943], [0.108, 2.044, 10.447], [3.154, 8.936, 8.851], [0.004, 9.009, 11.616], [3.096, 2.219, 9.607], [5.884, 4.93, 5.35], [5.529, 4.111, 22.566], [5.532, 7.612, 22.56], [8.057, 0.618, 22.76], [0.69, 7.806, 20.411], [8.054, 7.616, 22.757], [4.273, 0.612, 24.144], [5.725, 0.329, 20.242], [9.522, 4.114, 24.155], [2.803, 7.608, 22.75], [9.422, 0.8, 16.79], [4.478, 0.539, 18.694], [0.282, 0.624, 22.562], [2.441, 5.721, 16.278], [1.485, 5.905, 20.964], [4.274, 4.11, 24.149], [8.257, 8.691, 19.401], [2.981, 9.559, 18.618], [5.563, 2.364, 24.523], [7.575, 6.76, 16.004], [0.278, 4.112, 22.572], [9.523, 7.615, 24.144], [8.137, 1.816, 17.922], [2.51, 4.207, 20.335], [3.123, 2.358, 24.578], [1.737, 9.519, 20.882], [1.812, 4.613, 18.567], [0.314, 9.366, 24.506], [9.508, 1.93, 19.51], [1.691, 9.362, 23.039], [0.28, 7.61, 22.562], [2.807, 0.615, 22.753], [3.124, 9.36, 24.564], [8.801, 3.444, 16.724], [0.396, 0.785, 20.334], [5.818, 4.021, 20.263], [6.673, 1.526, 16.527], [8.373, 5.87, 24.577], [9.526, 0.616, 24.147], [5.533, 0.622, 22.564], [1.687, 2.362, 23.052], [1.848, 7.741, 18.76], [5.562, 9.363, 24.511], [4.119, 3.211, 19.733], [6.939, 5.864, 23.049], [7.171, 4.855, 16.887], [8.054, 4.115, 22.769], [7.016, 3.643, 18.673], [3.124, 5.865, 24.575], [5.441, 7.423, 20.435], [6.941, 9.366, 23.047], [1.559, 2.503, 20.9], [0.623, 0.167, 14.578], [0.889, 0.841, 16.556], [9.821, 9.599, 20.253], [4.271, 7.609, 24.139], [1.686, 5.859, 23.051], [8.375, 9.365, 24.575], [3.474, 6.194, 17.886], [0.313, 5.866, 24.523], [6.939, 2.366, 23.054], [2.61, 10.196, 16.611], [6.532, 2.244, 20.896], [6.841, 9.187, 20.958], [7.255, 0.127, 18.907], [6.742, 5.753, 20.936], [5.154, 5.188, 17.405], [9.39, 7.141, 19.97], [1.346, 2.684, 16.225], [8.375, 2.364, 24.583], [5.562, 5.863, 24.516], [0.315, 2.362, 24.526], [2.803, 4.111, 22.766], [8.904, 8.489, 17.458], [9.362, 4.542, 20.261], [4.151, 5.838, 19.982], [0.521, 4.686, 16.747], [5.26, 8.644, 11.629], [3.15, 9.849, 12.833], [6.22, 9.309, 16.556], [2.015, 8.032, 15.211], [3.99, 8.051, 17.439], [1.379, 0.477, 18.611], [7.254, 6.235, 13.506], [9.506, 5.024, 13.067], [1.155, 0.075, 12.657], [8.201, 2.153, 14.547], [6.581, 7.622, 18.863], [4.181, 2.563, 16.976], [4.366, 9.092, 20.192]]}, "notes_on_the_results": {"known_limit": "Where our DFT code holds a lanthanide's 4f shell in the core, it uses pslibrary's PAW files with an added f projector. That projector was set by agreement with VASP, so a repeat in VASP isn't wholly independent. "}, "run_times": ["melt and quench of 2 cells with the learned potential PET-MAD, 64 runs (161 atoms): 2,037 to 5,938 s each on 4 vCPUs (AMD EPYC, Intel Xeon).", "r²SCAN relaxation in our DFT code, 127 runs (161 atoms): 320 to 2,757 s each on 16 vCPUs (AMD EPYC, Intel Xeon).", "HSE06 single point in our DFT code, 4 runs (161 atoms): 553 to 1,303 s each on 16 vCPUs (AMD EPYC, Intel Xeon)."]}